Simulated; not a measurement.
{"formula": "SrSe", "space_group": "Fm-3m", "property": "the elastic constants, and the bulk, shear and Young's moduli, in HSE06", "method": {"name": "small strains in HSE06, starting from the crystal as relaxed in HSE06", "program": "dft", "run_in": "HSE06", "as_run": ["The DFT code strained the relaxed crystal in HSE06. Its stresses are corrected for a coarse k-mesh by runs of r²SCAN."], "in_general": "The crystal is relaxed in HSE06, with D3 dispersion if its ground state is in HSE06+D3 or has layers, chains or molecules, and strained slightly along each independent direction, in its magnetic order. Each cell's atoms are relaxed on a coarse k-mesh, and r²SCAN's change of stress on a fine one corrects for that, except in magnetic, correlated or nearly gapless insulators. The moduli are Hill's means at 0 K. The DFT code relaxes the crystal and each strained cell's atoms, and gives the stresses. Our own scripts combine them and fit the constants."}, "notes": ["The DFT code strained the relaxed crystal in HSE06. Its stresses are corrected for a coarse k-mesh by runs of r²SCAN."], "structure": {"cell": {"a": 6.276}, "sites": [["Sr", "4a", 0, 0, 0], ["Se", "4b", 0.5, 0.5, 0.5]], "relaxed_in": "HSE06", "starting_structure": "a measured one from the Crystallography Open Database"}, "values": {"bulk_modulus_in_HSE06_in_GPa": 43, "shear_modulus_in_HSE06_in_GPa": 29, "Young's_modulus_in_HSE06_in_GPa": 71}, "notes_on_the_results": {"notes": ["Elastic constants in GPa (atoms relaxed under strains of about 1%): C₁₁ = 98.7, C₁₂ = 15.8, C₄₄ = 22.7.", "A polycrystal, by Hill's mean: bulk modulus 43.4 GPa, shear modulus 28.9 GPa, Young's modulus 71.0 GPa, Poisson's ratio 0.23.", "Held at the hybrid's lattice and not its own, and with its atoms relaxed, r²SCAN gives a bulk modulus of 44.7 GPa and a shear modulus of 29.9 GPa."]}, "run_times": {"this_calculation": ["r²SCAN relaxation in a fixed cell for the elastic constants, 3 runs (2 atoms, 7×7×7 k-mesh, 1 step): 4 s each on 4 vCPUs (Intel Xeon), summing to 12 s.", "HSE06 relaxation in a fixed cell for the elastic constants, 2 runs (2 atoms, 5×5×5 k-mesh, 1 step): 5 s each on 16 vCPUs (Intel Xeon).", "r²SCAN single point for the elastic constants, 4 runs (2 atoms): from 3 s (5×5×5 k-mesh) to 6 s (7×7×7 k-mesh) on 4 vCPUs (Intel Xeon), summing to 18 s.", "Together these used 4.7 vCPU-minutes."]}}